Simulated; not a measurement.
{"formula": "Tl3CaPu2S6", "space_group": "C2/m", "property": "electric field gradients and quadrupole couplings", "method": {"name": "r²SCAN+rVV10", "program": "dft", "known_error": "In our tests on 74 crystals, none a known magnet or with a U, 83 quadrupole couplings lay typically 10% from the measured ones, but small ones can be far off, and in four salts with nearly degenerate d orbitals Fe's Mössbauer splittings were mostly 1.6 to 3 times too large."}, "notes": ["The gradients are for atoms at rest. Vzz is the tensor's principal value of largest size. A coupling is the size of eQVzz/h, for the isotope's tabulated quadrupole moment Q (Stone, IAEA, INDC(NDS)-0833, 2021). A site's number counts its element's sites in the structure's order.", "Spin–orbit coupling is left out, which can move the gradients at and beside Tl and Pu. In our tests it moved some heavy elements' by next to nothing, and Bi's in Bi₂Se₃ by over half.", "We haven't compared a gradient at Tl1 and Tl2 with measurement, so the known error doesn't cover it.", "The remaining notes are on the crystal's structure and ground state.", "A partly filled 5f shell has several states in r²SCAN, and a calculation can end in one that is up to 0.1 eV per atom above the lowest, with another gap and another ranking of the magnetic orders.", "r²SCAN puts the filled 5f levels of plutonium too high and the empty ones too low, so the real gap may be much wider than r²SCAN's.", "With spin–orbit coupling a gap in r²SCAN+rVV10 is usually too narrow, so it needn't be nearer the real one than the gap without.", "r²SCAN+rVV10 can choose the wrong magnetic order, or give one to a crystal that really has none."], "caution": "The crystal's structure or ground state is in some doubt; see the notes after the results.", "structure": {"cell": {"a": 7.055, "b": 12.162, "c": 7.731, "beta": 107.45}, "sites": [["Tl", "2a", 0, 0, 0], ["Tl", "4g", 0, 0.3372, 0], ["Ca", "2d", 0, 0.5, 0.5], ["Pu", "4h", 0, 0.1669, 0.5], ["S", "4i", 0.2215, 0, 0.6966], ["S", "8j", 0.2402, 0.3274, 0.7035]], "relaxed_in": "r²SCAN+rVV10", "starting_structure": "a calculated one from the Alexandria database"}, "values": {"sites": {"Tl1": {"Vzz_1e21_V_per_m2": -7.42, "asymmetry": 0.21}, "Tl2": {"Vzz_1e21_V_per_m2": -6.7, "asymmetry": 0.26}, "Ca": {"Vzz_1e21_V_per_m2": 1.07, "asymmetry": 0.5, "isotope": "43Ca", "quadrupole_coupling_size_MHz": 1.05, "highest_NQR_line_MHz": 0.22}, "Pu": {"Vzz_1e21_V_per_m2": null}, "S1": {"Vzz_1e21_V_per_m2": 1.73, "asymmetry": 0.55, "isotope": "33S", "quadrupole_coupling_size_MHz": 2.9, "highest_NQR_line_MHz": 1.52}, "S2": {"Vzz_1e21_V_per_m2": 2.33, "asymmetry": 0.3, "isotope": "33S", "quadrupole_coupling_size_MHz": 3.92, "highest_NQR_line_MHz": 1.99}}}, "ground_state": {"method": "r²SCAN+rVV10", "program": "dft", "energy_above_hull_meV_per_atom": 3, "magnetic_order": "antiferromagnetic"}, "notes_on_the_results": {"notes": ["In 10²¹ V/m², Vzz comes out as +15.0 (asymmetry 0.70) at Pu. That isn't given as a value, since the f shell may be partly filled, and this calculation can't be relied on for which of its orbitals are filled.", "By Löwdin's projections, S1's p orbital along the axis of Vzz holds 1.50 electrons, and the two across it 1.55 each on average; S2's p orbital along the axis of Vzz holds 1.50 electrons, and the two across it 1.56 each on average. These counts move charge from anions to cations, so they compare only between sites with like neighbours, and to about 0.03 electron. In our tests an imbalance of under 0.2 electron followed the gradient poorly.", "The gradients are those of the magnetic state, whose order, uneven filling of the orbitals or slight distortion can give a site a gradient or an asymmetry that the structure's symmetry forbids. Where it makes a site's atoms differ, the largest is given. Vzz runs from −0.87 to +1.73 at S1, from +1.49 to +2.33 at S2 and from −7.42 to −7.11 at Tl1. An NQR line leaves out the hyperfine field of that order, which would split it.", "The remaining notes are on the crystal's structure and ground state.", "The ground state's moments on plutonium are the spins alone, without the orbital moments that spin–orbit coupling brings. The real moments on plutonium, and their order, may be quite different, or they may vanish.", "In its magnetic order, a distortion shifts atoms by up to 0.02 Å, which is averaged out in the structure that is given."]}, "run_times": {"this_property": ["r²SCAN+rVV10 single point with electric field gradients, with its SCF unconverged (48 atoms, 80 k-points, spin-polarised): 17 min on 16 vCPUs (Intel Xeon).", "r²SCAN+rVV10 single point with electric field gradients (48 atoms, 80 k-points, spin-polarised): 8.8 min on 16 vCPUs (Intel Xeon).", "r²SCAN+rVV10 single point, with its SCF unconverged (48 atoms, 80 k-points, spin-polarised): 16 min on 16 vCPUs (Intel Xeon).", "r²SCAN+rVV10 single point (48 atoms, 80 k-points, spin-polarised): 23 min on 32 vCPUs (AMD EPYC).", "Together these used 23 vCPU-hours."]}}